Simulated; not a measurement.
{"formula": "HgCd3Te4", "space_group": "P-43m", "property": "point defect", "of": {"defect": "Te vacancy"}, "method": {"name": "HSE06 supercell at one k-point, with the atoms held where r²SCAN+rVV10 left them after a search in PBEsol, and corrected for its size", "program": "VASP 6.6.1, with our DFT code for the band gap and the permittivities, and pydefect 0.10.1 for the correction", "known_error": "Seven anion vacancies' levels were 0.5 eV from measured ones on average."}, "notes": ["Charges from +2 to 0 were calculated, in a supercell of 48 atoms whose images lie 11.3 Å apart. There, at one mean-value k-point, away from Γ, VASP relaxed eight defect structures with PBEsol, and then, with r²SCAN+rVV10, the best at each charge that the defect held. A relaxation stops, often at its first step in the second functional, once it is predicted to gain under 4 meV more in the first or 8 meV in the second, and that gain is counted. One that runs out of steps may have up to 50 meV left. The size correction (after Kumagai and Oba) uses a static permittivity of 13.2.", "Only the nearest neighbours are listed, so longer bonds may be left out.", "The remaining notes are on the crystal's structure and ground state.", "The ground state's two gaps alone don't show whether spin–orbit coupling has inverted the bands.", "Without spin–orbit coupling, a narrow gap in r²SCAN+rVV10 of a compound of Sb, Te, Hg or Tl can be too wide as well as too narrow.", "With spin–orbit coupling a gap in r²SCAN+rVV10 is usually too narrow, unless the bands are inverted, so it needn't be nearer the real one than the gap without."], "caution": "Some of these results are doubtful; see the notes after them.", "structure": {"cell": {"a": 6.519}, "sites": [["Hg", "1a", 0, 0, 0], ["Cd", "3c", 0, 0.5, 0.5], ["Te", "4e", 0.2506, 0.2506, 0.2506]], "relaxed_in": "r²SCAN+rVV10", "starting_structure": "an ordered model of a disordered alloy, made by putting other elements into a structure from the Materials Project or the Crystallography Open Database and relaxing it with the learned potential PET-OMat"}, "values": {"host_band_gap_eV": 1.12, "stable_charges": [2, 0], "further_charges_may_be_stable": true, "transition_levels": [{"charges": "+2/0", "above_valence_band_eV": 0.78, "below_conduction_band_eV": 0.34}]}, "ground_state": {"method": "r²SCAN+rVV10", "program": "our DFT code", "energy_above_hull_meV_per_atom": 4, "magnetic_order": "none"}, "notes_on_the_results": {"notes": ["VASP then ran HSE06 on three of the defect's structures and on the perfect cell, with the atoms held. Those are the states that were stable in r²SCAN or might become so, and the hybrid hasn't tested any other charge. The valence-band top is the perfect cell's highest level, moved by r²SCAN's step from its k-point to the true top, and the gap of 1.1 eV is HSE06's by our DFT code. These values leave out spin–orbit coupling, which narrows the ground state's gap by 0.26 eV.", "As the Fermi level rises through the gap, the defect's charge goes from +2 to 0. (+2/0) lies 0.78 eV above the valence-band top and 0.34 eV below the conduction-band bottom. It takes more than one electron at once (negative U), and there the charge +1 lies 0.32 eV higher by a hydrogen-like estimate. No negative state was found to be stable in the gap.", "Counting from the valence-band top, the study from r²SCAN+rVV10's energies, in the same gap, has (+2/0) at 0.49 eV.", "At a charge of +2, its 3 nearest Cd (at first 2.82 Å away) move about 0.7 Å outwards, and its nearest Hg (at first 2.83 Å away) moves about 0.7 Å outwards. At a charge of 0, one Hg atom nearby moves 1.9 Å towards the site, and then has 1 Cd at 2.89 Å and 2 Te at 3.44 to 3.49 Å.", "No run was made at a negative charge, since the search stops where PBEsol shows no level of the defect's own for more electrons, so such a state isn't ruled out.", "Another form of this crystal is 1 meV per atom lower, so this one may be unstable to a distortion that this supercell can't hold."]}, "run_times": {"this_property": ["Our DFT code, r²SCAN single point, 2 runs (8 atoms): 6 s (32 k-points) and 10 s (128 k-points) on 4 vCPUs (AMD EPYC).", "Our DFT code, r²SCAN single point with band energies, 3 runs (8 atoms, 5×5×5 k-mesh): from 9 s (bands at 2 k-points) to 16 s (bands at 36 k-points) on 4 vCPUs (AMD EPYC), summing to 35 s.", "Our DFT code, HSE06 single point (8 atoms, 54 k-points): 28 s on 16 vCPUs (AMD EPYC).", "Our DFT code, r²SCAN DFPT Γ-point phonons, permittivity and Born charges with their ground state (8 atoms, 128 k-points, 128-point k-mesh for the density and further k-points of its own for the field's response): 70 s on 16 vCPUs (AMD EPYC).", "pydefect, finite-size charge corrections, 12 runs: 2 to 3 s each on 4 vCPUs, summing to 26 s.", "Its runs, timed or not, include those on the perfect crystal, and the semilocal search for the defect's structures."]}}